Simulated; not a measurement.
{"material": "amorphous SiO₂/largely crystalline HfO₂ with an oxide layer of Be, at 10.9×10¹⁴ cations/cm²", "family": "thinner and thicker dipole layers between amorphous silica and largely crystalline hafnia", "design": {"dopant": "Be", "codopant": null, "share": 50, "cations": 12}, "added_cations_1e14_per_cm2": {"Be": 10.88}, "method": "Learned potentials made this structure. NEP89 quenched the two films, and PET-MAD relaxed them, and then, with every mass set to 25 u, melted the middle of the stack at 5000 K, held it at 3200 K for 4.5 ps, cooled it to 1400 K in 9 ps and then to 100 K, and relaxed it. r²SCAN in our DFT code at 500 eV (PAW, Γ point, dipole correction) then relaxed it for up to 12 steps, towards 0.12 eV/Å. Atoms tagged 0 stayed where the potentials put them, and those tagged 2 moved as one body. The undoped stacks' and crystalline oxides' values were calculated beforehand in our DFT code, with the same PAW files. A threshold shift is the vacuum step of a blank, which is the same stack with a layer of HfO₂, less this stack's. The blank's layer has as many cations as this one. What HSE06 adds to the blank is taken from a blank with eight. No cell was tested for whether bonds still join the silica to the hafnia.", "check_against_measurements": {"summary": "At these doses this method failed its check, on La, Al and Y. With 4 cations their shifts from the blank were 0.165 V off (root mean square), where predicting no shift gives 0.166, and with 12 they were 0.37 V off, against 0.29. From the stack with no layer, which wasn't the check's zero, they were 0.05 and 0.20 V off. At both doses the three came out in the measured order, and differences between them were 0.04 and 0.31 V off, against 0.26 and 0.47 for predicting none. The measured values were interpolated or scaled from other doses. The other elements, and the gap, thickness and energy, are unchecked.", "properties": {}}, "limits": "There is no silicon channel, gate metal or fixed charge, and the layer was put at the interface by hand. The potentials have no explicit long-range electrostatics. PET-MAD's energies favour large dipoles more than r²SCAN's do, so it probably exaggerates differences between layers. The slab's free faces can set its gap. The melt's height is fixed by an assumed volume for each oxide, which the added thickness mostly repeats.", "zero_of_the_shifts": "The blank only adds HfO₂ to HfO₂, which should shift nothing, yet its vacuum step lies 0.41 ± 0.05 V from that of the stack with no layer, for an unknown cause. So the zero of these shifts is unsure by about that much, and those from the blank were mostly more negative than the measured ones. This layer's mean shift is negative from the blank and positive from the stack with no layer, so the calculation doesn't show which way it moves a threshold.", "cells": 128, "threshold_shift_V": {"mean": -0.054, "standard_error": 0.084}, "added_thickness_angstrom": {"mean": 1.651, "standard_error": 0.019}, "slab_gap_r2SCAN_plus_HSE06_opening_eV": {"mean": 4.935, "standard_error": 0.063}, "energy_per_cation_from_crystalline_oxide_eV": {"mean": 0.5, "standard_error": 0.021}, "single_cells_shifts_V": [-1.22, -1.48, 1.03, 2.03, -1.57, 0.93, -0.81, -0.79, 0.55, -0.32, 1.06, -0.68, -0.91, 0.87, -1.37, 0.18, 0.66, -0.24, 1.49, 0.36, 0.0, 0.82, 1.45, 0.42, 0.12, -1.52, 0.48, -0.22, -0.47, 0.33, -0.31, -1.01, 1.25, 0.22, -1.94, 0.97, -1.0, -1.02, -0.46, -1.02, -0.48, -1.4, 1.36, 0.45, 0.56, -1.1, 0.35, 1.78, 1.28, 0.24, -0.11, -1.1, -0.18, 0.18, -0.03, 1.47, 1.58, 0.7, 0.28, -0.35, 0.22, 0.71, -0.65, 0.31, 1.11, -0.48, -0.86, -0.24, -1.66, 0.75, -1.05, -2.02, 1.31, -0.47, 1.52, -1.18, -0.22, -1.15, -2.58, 0.01, -0.03, -0.02, 0.25, -0.8, -0.15, 0.13, 0.53, -0.72, -0.13, -0.12, 1.09, 0.17, 0.63, -1.46, 0.18, -1.08, -0.27, 0.32, 0.08, 1.3, 0.84, -0.68, -0.55, -0.65, 2.42, -1.28, 0.94, 0.07, -0.83, 0.78, -0.23, 0.67, -0.6, -1.02, 0.09, -0.96, 1.2, 1.14, -1.15, 1.03, -0.23, 0.43, -0.4, 0.48, -0.9, -0.16, -1.89, -1.1], "report": "Means over 128 cells, each ± its standard error. Learned potentials melted, quenched and relaxed them, and r²SCAN relaxed their middles further.\nThreshold shift from the blank: −0.05 ± 0.08 V. Single cells scatter by 0.95 V, with quartiles of −0.80, −0.03 and +0.64 V.\nThat is a dipole of −0.01 ± 0.02 D for each added cation, counted positive where the hafnia's side is positive.\nFrom the stack with no layer, the shift would be +0.36 ± 0.09 V. At this dose that zero came nearer the measurements, on the three elements that were compared. The two zeros give opposite signs here.\nFormal ionic charges on the same atoms, with no electronic screening, would give −0.37 ± 0.28 V from the blank.\nIn 4 of the cells, HSE06 at fixed atoms moves the shift by −0.02 ± 0.02 V. That isn't included.\nNo measured shift was compared for Be.\nBe: effective coordination number 3.2, with Be–O bonds of 1.58 Å. Of its oxygens, 47% also bind Si and 59% Hf. Its depths have a standard deviation of 2.1 Å.\nAgainst the stack with no layer, Si–O–Si bridges change by −3.8 ± 0.2 a cell, and oxygens on just one Si by +7.7 ± 0.4. Against the blank, whose HfO₂ itself opens about two bridges, they change by −1.4 ± 0.2 and +2.9 ± 0.4.\nThickness added to the stack with no layer: +1.65 ± 0.02 Å. The melt was held 1.57 Å taller, by an assumed 14.4 Å³ for each added cation with its oxygen, so this thickness mostly repeats an input.\nGap of the whole slab: 4.93 ± 0.06 eV, against 5.10 in the blank. It is r²SCAN's mean of 3.88 eV, plus the 1.05 eV that HSE06 adds in 4 of the cells.\nIn r²SCAN the highest filled state lies 94% on O, with 26% in the two unmelted outer layers. In r²SCAN the lowest empty state lies 55% on Hf, 42% on O, with 73% in the two unmelted outer layers. A state's shares are as our DFT code divides it among the atoms, and another division would give other shares.\nEnergy to take in a cation from BeO (space group 186, relaxed in r²SCAN in VASP): +0.50 ± 0.02 eV. It includes what the fast quench leaves in the glass.\nThe blank's layer has as many cations as this one. What HSE06 adds to the blank is taken from a blank with eight. No cell was tested for whether bonds still join the silica to the hafnia.\nr²SCAN's root mean square force on the melted atoms was 0.19 eV/Å before it relaxed them. The largest force left in a cell has a median of 0.09 eV/Å, and is at most 0.87.", "run_times": ["melt and quench of 2 cells with the learned potential PET-MAD, 64 runs (168 atoms): 2,757 to 4,748 s each on 4 vCPUs (AMD EPYC, Intel Xeon).", "r²SCAN relaxation in our DFT code, 128 runs (168 atoms): 110 to 756 s each on 16 vCPUs (AMD EPYC, Intel Xeon).", "HSE06 single point in our DFT code, 4 runs (168 atoms): 396 to 638 s each on 16 vCPUs (AMD EPYC, Intel Xeon)."]}